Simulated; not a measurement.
{"formula": "CaGeWO6", "space_group": "P-31c", "property": "effective masses", "method": {"name": "r²SCAN without spin–orbit coupling or phonons, as the bare bands' conductivity masses, averaged over each edge's carriers at 300 K", "program": "The DFT code and BoltzTraP2 26.3.1", "known_error": "We have no test on bands as narrow as its holes', whose masses depend strongly on the functional, and whose real carriers often hop as small polarons, while in our tests the electrons' masses of 12 semiconductors were 8% off HSE06's."}, "notes": ["A carrier's mass is the harmonic mean over directions.", "The distance to the next band is the least at one k-point, among the states within 0.1 eV of the edge.", "Values are capped at 50 mₑ. A heavier mass is only rough, and the interpolation's noise can make it far too light.", "Coordinates of k are in the reciprocal axes of the conventional cell.", "The remaining notes are on the crystal's structure and ground state.", "In a wide-gap oxide of Ti, V, Nb, Ta, Mo or W, the gap in r²SCAN is typically 0 to 15% below the measured edge of absorption, by our tests."], "values": {"electron_mass_mₑ": 1.0, "electron_masses_by_direction_mₑ": {"in the ab plane": 0.67, "along c": "over 50"}, "electron_density_of_states_mass_mₑ": 2.3, "effective_density_of_conduction_states_at_300_K_per_cm3": 9e+19, "conduction_bottom_at": "Γ", "distance_to_the_next_conduction_band_eV": 0.0, "hole_mass_mₑ": 4.8, "hole_masses_by_direction_mₑ": {"in the ab plane": 5.6, "along c": 3.7}, "hole_density_of_states_mass_mₑ": 13, "effective_density_of_valence_states_at_300_K_per_cm3": 1.2e+21, "valence_top_at": "near k = (0.33, 0, 0)", "distance_to_the_next_valence_band_eV": 0.0}, "structure": {"cell": {"a": 5.062, "c": 10.021}, "sites": [["Ca", "2b", 0, 0, 0], ["Ge", "2c", "1/3", "2/3", 0.25], ["W", "2d", "2/3", "1/3", 0.25], ["O", "12i", 0.004, 0.3786, 0.1448]], "relaxed_in": "r²SCAN", "starting_structure": "a calculated one from the Alexandria database"}, "ground_state": {"method": "r²SCAN", "program": "dft", "energy_above_hull_meV_per_atom": 92, "magnetic_order": "none"}, "notes_on_the_results": {"notes": ["Electrons, whose edge lies at Γ: 0.67 mₑ in the ab plane and 120 along c, with a harmonic mean of 1.00. Their density-of-states mass, with all bands and valleys, is 2.35 mₑ. At the edge's own wavevector, the next band lies 0.02 eV higher. Among the states within 0.1 eV of the edge, that vertical distance falls to zero."]}, "run_times": {"this_property": ["r²SCAN single point with band energies, 2 runs (18 atoms, 48 k-points): 10 s (bands at 1 k-point) and 17 s (bands at 35 k-points) on 4 vCPUs (AMD EPYC).", "r²SCAN single point with band energies, 4 runs (18 atoms, 48 k-points): from 16 s (bands at 211 k-points) to 26 s (bands at 320 k-points) on 16 vCPUs (AMD EPYC), summing to 83 s.", "BoltzTraP2, band interpolation and Boltzmann transport (18 atoms, 9 bands, 446 irreducible k-points): 7 s on 4 vCPUs (AMD EPYC).", "Together these used 24 vCPU-minutes."]}}